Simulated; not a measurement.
{"formula": "K4NaCuO2Se", "space_group": "P4/mmm", "property": "Bader charges", "method": {"name": "r²SCAN+rVV10, with Bader's analysis of the density", "program": "our DFT code", "known_error": "In our tests on over 100 crystals, our DFT code's and VASP's mean charges of an element differed by 0.01 e in the median, and by about 0.3 e at most, in perchlorates, where our DFT code's match a calculation with all the electrons."}, "notes": ["A Bader charge is not an oxidation state: in a salt it's usually smaller, and in an alloy it also counts how the atoms share the space.", "Our own script averages the atoms' charges, and gives any maximum of the density on a bond between two like atoms of a non-metal or metalloid to those atoms.", "The remaining notes are on the crystal's structure and ground state.", "r²SCAN binds monovalent Cu in oxides too weakly against divalent Cu and the metal, by about 0.1 eV for each Cu atom in our test against measurement. So it makes Cu₂O unstable against CuO and Cu, though the real one is stable.", "r²SCAN+rVV10 puts Cu's and Ag's filled d levels too high, so such a compound's gap is typically 0.6 to 1.1 eV too narrow, and can close."], "values": {"mean_charges_e": {"K": 0.77, "Na": 0.86, "Cu": 0.3, "O": -1.35, "Se": -1.53}, "mean_basin_volumes_Å3": {"K": 22.6, "Na": 10.6, "Cu": 28.6, "O": 18.0, "Se": 51.8}}, "structure": {"cell": {"a": 5.329, "c": 8.046}, "sites": [["K", "4i", 0, 0.5, 0.2516], ["Na", "1a", 0, 0, 0], ["Cu", "1b", 0, 0, 0.5], ["O", "2g", 0, 0, 0.2784], ["Se", "1c", 0.5, 0.5, 0]], "relaxed_in": "r²SCAN+rVV10", "starting_structure": "a calculated one from the Open Quantum Materials Database"}, "ground_state": {"method": "r²SCAN+rVV10", "program": "our DFT code", "energy_above_hull_meV_per_atom": 32, "magnetic_order": "none"}, "notes_on_the_results": {"notes": ["The basins leave out 5% of the cell, where the density is under 0.001 electrons per bohr³."]}, "run_times": {"this_property": ["Our DFT code, r²SCAN+rVV10 single point with Bader charges (9 atoms, 245 k-points): 20 s on 4 vCPUs (Intel Xeon)."]}}